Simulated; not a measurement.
{"formula": "Zr8Sn", "space_group": "I4/mmm", "property": "Bader charges", "method": {"name": "r²SCAN, with Bader's analysis of the density", "program": "our DFT code", "known_error": "In our tests on over 100 crystals, our DFT code's and VASP's mean charges of an element differed by 0.01 e in the median, and by about 0.3 e at most, in perchlorates, where our DFT code's match a calculation with all the electrons."}, "notes": ["Sites are numbered by element in the order of the structure's list, and are given only where an element's atoms differ by 0.05 e or more.", "A Bader charge is not an oxidation state: in a salt it's usually smaller, and in an alloy it also counts how the atoms share the space.", "Our own script averages the atoms' charges, and gives any maximum of the density on a bond between two like atoms of a non-metal or metalloid to those atoms.", "Electrons between the atoms, as in an electride, count as an atom's unless the density has a maximum there.", "The values leave out spin–orbit coupling."], "values": {"mean_charges_e": {"Zr": 0.21, "Sn": -1.63}, "charges_of_unlike_sites_e": {"Zr1": 0.16, "Zr2": 0.26}, "mean_basin_volumes_Å3": {"Zr": 21.9, "Sn": 30.4}, "electrons_outside_the_atoms_per_formula_unit": 0.07}, "structure": {"cell": {"a": 9.738, "c": 4.348}, "sites": [["Zr", "8h", 0.3351, 0.3351, 0], ["Zr", "8i", 0.332, 0, 0], ["Sn", "2a", 0, 0, 0]], "relaxed_in": "r²SCAN", "starting_structure": "a calculated one from the Alexandria database"}, "ground_state": {"method": "r²SCAN", "program": "our DFT code", "energy_above_hull_meV_per_atom": 33, "magnetic_order": "none"}, "notes_on_the_results": {"notes": ["The density has maxima away from the nuclei, whose 0.07 electrons per formula unit belong to no atom."]}, "run_times": {"this_property": ["Our DFT code, r²SCAN single point with Bader charges (9 atoms, 648 k-points): 46 s on 4 vCPUs (AMD EPYC)."]}}